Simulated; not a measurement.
{"material": "amorphous SiO₂/largely crystalline HfO₂ with an oxide layer of 75% Nb and 25% Ac", "family": "dipole layers between amorphous silica and largely crystalline hafnia", "design": {"dopant": "Ac", "codopant": "Nb", "share": 75}, "added_cations_1e14_per_cm2": {"Ac": 1.81, "Nb": 5.44}, "method": "Learned potentials made this structure. NEP89 quenched the two films, and PET-MAD relaxed them, and then, with every mass set to 25 u, melted the middle of the stack at 5000 K, held it at 3200 K for 4.5 ps, cooled it to 1400 K in 9 ps and then to 100 K, and relaxed it. r²SCAN at 500 eV (PAW, Γ point, dipole correction) then relaxed it for up to 12 steps, towards 0.12 eV/Å. Atoms tagged 0 stayed where the potentials put them, and those tagged 2 moved as one body. The undoped stacks' and crystalline oxides' values were calculated beforehand in the DFT code, with the same PAW files. A threshold shift is the vacuum step of a blank, which is the same stack with a layer of HfO₂, less this stack's.", "check_against_measurements": "This method missed its check: for six elements, differences between mean shifts were 0.32 V off, where 0.25 was allowed and predicting no change gives 0.44. That supports a large change's direction, and not its size. The other quantities are unchecked. No measured shift was compared for Ac. No measured shift was compared for Nb.", "limits": "There is no silicon channel, gate metal or fixed charge, and the layer was put at the interface by hand. The potentials have no explicit long-range electrostatics. PET-MAD's energies favour large dipoles more than r²SCAN's do, so it probably exaggerates differences between layers. The slab's free faces can set its gap. The melt's height is fixed by an assumed volume for each oxide, which the added thickness mostly repeats.", "note": "This is one small glass. Its step scatters from glass to glass by 0.6 to 1.2 V, depending on the layer, so only the mean of many is a prediction. A state's shares are as the DFT code divides it among the atoms, and another division would give other shares.", "zero_of_the_shifts": "The blank only adds HfO₂ to HfO₂, which should shift nothing, yet its vacuum step lies 0.26 ± 0.05 V from that of the stack with no layer, for an unknown cause. So the zero of these shifts is unsure by about that much, and those from the blank were mostly more negative than the measured ones. This layer's mean shift is negative from the blank and positive from the stack with no layer, so the calculation doesn't show which way it moves a threshold.", "threshold_shift_of_all_cells_V": {"mean": -0.181, "standard_error": 0.074, "cells": 128, "mean_from_the_stack_with_no_layer": 0.084}, "r2SCAN": {"vacuum_step_hafnia_less_silica_eV": -1.135, "slab_gap_eV": 3.652, "highest_filled_state_shares": {"O": 0.95, "Si": 0.0, "Hf": 0.05, "Nb": 0.0, "Ac": 0.0}, "lowest_empty_state_shares": {"O": 0.31, "Si": 0.0, "Hf": 0.06, "Nb": 0.62, "Ac": 0.0}, "threshold_shift_V": -0.253, "largest_force_left_eV_per_angstrom": 0.085, "dopants": {"Ac": {"effective_coordination_number": 5.75, "oxygen_bond_angstrom": 2.531, "share_of_its_oxygens_on_Si": 0.33, "share_of_its_oxygens_on_Hf": 0.5}, "Nb": {"effective_coordination_number": 4.59, "oxygen_bond_angstrom": 1.917, "share_of_its_oxygens_on_Si": 0.04, "share_of_its_oxygens_on_Hf": 0.64}}, "Si_O_Si_bridges": 46, "oxygens_on_one_Si": 4, "O_O_bonds": 0}, "structure_from_the_learned_potentials": {"cell_angstrom": [10.5, 10.5, 30.0], "elements": "O O O Si O O Si Si O O O O O O Si O O Si Si O O O Si O O Si Si Si Si O O O Si Si O O O O O O O O O Si O Si O O O O O O Si Si Si O Si O Si O Si O O Si O Si Si O O O O O O O Hf O O O Hf O O O Hf O O O O Hf Hf Hf O Hf Hf Hf O Hf Hf O Hf O Hf Hf O O O Hf Hf O O O O O Hf O O O Hf O O O Hf Hf O Hf O Hf Hf O O O O O O O O O Hf O O O O O O O O O Nb Nb O Ac O Nb Ac O O O O O Nb O O O O Nb O Nb O O O O", "tags": "00101011101100111000011000001111010101111000110011001100011111110000110021212221121112122211212111211121221221111212221222212111111222112222121211111111111111111111111111", "positions_angstrom": [[1.993, 1.491, 8.949], [4.124, 2.274, 7.552], [2.226, 8.937, 12.443], [9.264, 4.665, 6.028], [8.684, 8.719, 10.002], [5.684, 2.677, 5.521], [5.014, 9.8, 9.509], [3.885, 3.968, 11.168], [8.271, 0.598, 10.576], [8.797, 4.752, 7.582], [6.905, 9.132, 12.003], [0.989, 5.704, 9.717], [2.145, 7.383, 8.012], [10.11, 0.345, 8.704], [6.559, 5.232, 10.813], [10.168, 8.367, 12.728], [3.685, 3.59, 9.627], [0.971, 0.713, 7.942], [4.201, 2.12, 5.946], [4.209, 0.537, 5.584], [8.827, 8.846, 6.037], [4.471, 2.678, 11.9], [8.737, 10.215, 9.306], [0.707, 1.694, 6.659], [6.186, 9.282, 6.017], [2.077, 8.446, 6.779], [9.853, 7.606, 6.347], [4.667, 9.713, 6.405], [5.185, 1.265, 11.768], [4.726, 8.217, 12.787], [7.523, 4.336, 11.757], [6.697, 4.712, 9.269], [0.854, 7.152, 8.977], [8.944, 3.634, 11.37], [7.365, 2.613, 7.651], [4.997, 5.16, 11.262], [4.688, 10.034, 7.993], [3.758, 9.146, 10.333], [1.408, 6.542, 12.179], [0.843, 8.224, 10.229], [4.166, 0.195, 12.475], [10.065, 7.369, 7.974], [2.804, 2.816, 5.373], [7.881, 3.848, 8.569], [5.346, 0.716, 10.234], [8.177, 0.971, 12.179], [1.689, 9.894, 7.384], [1.978, 3.761, 7.65], [10.229, 4.549, 11.687], [7.172, 6.714, 10.964], [3.549, 8.567, 6.104], [7.71, 10.076, 8.041], [3.733, 9.242, 11.924], [1.122, 5.229, 11.283], [2.926, 2.761, 8.519], [8.186, 3.61, 5.355], [1.425, 3.113, 6.265], [6.124, 8.646, 9.596], [6.23, 8.707, 13.435], [8.678, 0.019, 13.37], [7.272, 8.275, 10.657], [9.082, 2.311, 12.254], [6.617, 1.347, 12.473], [0.94, 8.053, 11.848], [9.304, 6.249, 5.611], [7.235, 2.443, 6.029], [7.643, 9.903, 6.43], [7.726, 0.898, 5.738], [8.853, 3.327, 9.767], [2.393, 4.312, 11.662], [0.268, 4.088, 5.694], [0.856, 7.983, 5.796], [8.163, 4.877, 24.593], [9.225, 8.354, 20.992], [1.618, 3.124, 24.217], [2.031, 1.463, 16.047], [8.16, 1.378, 24.589], [0.147, 10.125, 22.832], [9.533, 8.374, 23.118], [3.98, 1.399, 20.937], [6.713, 1.302, 20.618], [0.145, 3.126, 22.83], [5.289, 8.34, 19.225], [5.539, 8.421, 17.068], [6.721, 4.912, 20.726], [2.87, 10.132, 22.634], [4.017, 8.364, 20.946], [1.619, 10.125, 24.219], [1.619, 6.624, 24.213], [6.87, 6.625, 24.221], [4.039, 3.088, 19.008], [2.679, 3.122, 20.503], [4.285, 8.377, 23.115], [2.75, 10.158, 20.504], [2.913, 8.377, 24.585], [7.869, 10.098, 20.502], [7.875, 6.622, 20.496], [0.345, 8.448, 17.367], [6.866, 3.124, 24.218], [6.729, 10.004, 18.678], [7.808, 3.127, 20.534], [0.028, 4.84, 19.374], [0.47, 1.376, 24.645], [6.715, 8.37, 20.676], [2.914, 4.874, 24.583], [9.533, 1.375, 23.118], [9.3, 8.965, 14.417], [5.722, 8.379, 24.645], [5.395, 3.124, 22.827], [4.068, 6.633, 19.007], [9.226, 1.371, 20.999], [1.518, 4.878, 20.744], [5.328, 1.456, 19.094], [2.872, 6.627, 22.629], [1.356, 10.345, 18.885], [5.398, 6.627, 22.831], [4.28, 1.374, 23.118], [0.472, 4.878, 24.643], [4.719, 6.605, 15.198], [8.121, 10.126, 22.634], [6.868, 10.125, 24.217], [9.531, 4.876, 23.118], [8.164, 8.375, 24.591], [5.309, 4.828, 19.201], [0.472, 8.372, 24.644], [2.679, 6.605, 20.469], [0.04, 8.394, 19.374], [1.258, 6.538, 18.821], [9.294, 6.686, 19.013], [1.23, 3.058, 18.958], [5.357, 4.804, 17.066], [8.12, 6.625, 22.635], [0.148, 6.625, 22.823], [5.721, 4.875, 24.642], [6.546, 3.165, 18.942], [9.232, 4.918, 20.967], [4.284, 4.875, 23.113], [5.719, 1.375, 24.644], [2.866, 3.121, 22.63], [2.912, 1.377, 24.593], [4.018, 4.857, 20.915], [8.117, 3.129, 22.633], [1.413, 1.382, 20.792], [5.4, 10.126, 22.825], [9.525, 7.046, 15.586], [5.712, 9.676, 14.664], [1.24, 10.41, 16.773], [0.938, 3.011, 16.52], [10.362, 4.855, 17.27], [3.242, 8.414, 14.929], [4.202, 10.136, 19.107], [3.898, 4.938, 15.814], [6.935, 6.515, 16.294], [4.193, 3.891, 14.493], [0.6, 9.637, 15.135], [9.313, 3.065, 19.197], [9.423, 10.179, 19.207], [1.551, 8.393, 20.659], [0.44, 6.613, 16.728], [10.424, 1.411, 17.42], [1.975, 6.508, 15.721], [0.202, 3.348, 15.011], [5.683, 1.193, 17.03], [6.414, 10.06, 16.596], [7.361, 7.788, 14.133], [0.002, 1.427, 19.45], [8.144, 9.694, 16.106], [2.864, 9.604, 16.83], [6.6, 6.585, 18.799], [2.437, 4.168, 16.767]]}, "structure_after_r2SCAN": {"cell_angstrom": [10.5, 10.5, 30.0], "elements": "O O O Si O O Si Si O O O O O O Si O O Si Si O O O Si O O Si Si Si Si O O O Si Si O O O O O O O O O Si O Si O O O O O O Si Si Si O Si O Si O Si O O Si O Si Si O O O O O O O Hf O O O Hf O O O Hf O O O O Hf Hf Hf O Hf Hf Hf O Hf Hf O Hf O Hf Hf O O O Hf Hf O O O O O Hf O O O Hf O O O Hf Hf O Hf O Hf Hf O O O O O O O O O Hf O O O O O O O O O Nb Nb O Ac O Nb Ac O O O O O Nb O O O O Nb O Nb O O O O", "tags": "00101011101100111000011000001111010101111000110011001100011111110000110021212221121112122211212111211121221221111212221222212111111222112222121211111111111111111111111111", "positions_angstrom": [[1.993, 1.491, 8.949], [4.124, 2.274, 7.552], [2.056, 8.992, 12.423], [9.264, 4.665, 6.028], [8.62, 8.726, 10.01], [5.684, 2.677, 5.521], [4.948, 9.786, 9.517], [3.873, 3.978, 11.173], [8.236, 0.596, 10.58], [8.797, 4.752, 7.582], [6.75, 9.116, 11.988], [0.98, 5.711, 9.725], [2.145, 7.383, 8.012], [10.11, 0.345, 8.704], [6.562, 5.228, 10.815], [9.961, 8.294, 12.639], [3.657, 3.603, 9.633], [0.971, 0.713, 7.942], [4.201, 2.12, 5.946], [4.209, 0.537, 5.584], [8.827, 8.846, 6.037], [4.415, 2.666, 11.891], [8.723, 10.22, 9.313], [0.707, 1.694, 6.659], [6.186, 9.282, 6.017], [2.077, 8.446, 6.779], [9.853, 7.606, 6.347], [4.667, 9.713, 6.405], [5.114, 1.246, 11.764], [4.528, 8.176, 12.721], [7.534, 4.344, 11.76], [6.698, 4.706, 9.27], [0.854, 7.152, 8.977], [8.936, 3.605, 11.375], [7.365, 2.613, 7.651], [5.006, 5.144, 11.264], [4.688, 10.034, 7.993], [3.648, 9.172, 10.304], [1.315, 6.568, 12.194], [0.784, 8.229, 10.213], [4.069, 0.189, 12.449], [10.065, 7.369, 7.974], [2.804, 2.816, 5.373], [7.881, 3.848, 8.569], [5.289, 0.703, 10.231], [8.111, 0.954, 12.189], [1.689, 9.894, 7.384], [1.978, 3.761, 7.65], [10.241, 4.495, 11.679], [7.151, 6.715, 10.958], [3.549, 8.567, 6.104], [7.71, 10.076, 8.041], [3.57, 9.259, 11.896], [1.102, 5.243, 11.293], [2.926, 2.761, 8.519], [8.186, 3.61, 5.355], [1.425, 3.113, 6.265], [6.045, 8.618, 9.588], [6.02, 8.645, 13.379], [8.555, -0.04, 13.365], [7.2, 8.278, 10.65], [9.036, 2.284, 12.269], [6.551, 1.346, 12.455], [0.803, 8.063, 11.834], [9.304, 6.249, 5.611], [7.235, 2.443, 6.029], [7.643, 9.903, 6.43], [7.726, 0.898, 5.738], [8.842, 3.315, 9.768], [2.404, 4.38, 11.681], [0.268, 4.088, 5.694], [0.856, 7.983, 5.796], [7.732, 4.728, 24.552], [8.814, 8.202, 20.951], [1.188, 2.975, 24.176], [1.629, 1.265, 15.991], [7.73, 1.229, 24.547], [-0.284, 9.976, 22.79], [9.103, 8.225, 23.077], [3.572, 1.254, 20.898], [6.317, 1.144, 20.56], [-0.286, 2.977, 22.788], [4.911, 8.185, 19.15], [5.201, 8.293, 16.97], [6.314, 4.768, 20.686], [2.439, 9.983, 22.592], [3.62, 8.209, 20.89], [1.189, 9.976, 24.178], [1.189, 6.475, 24.171], [6.439, 6.476, 24.179], [3.654, 2.94, 18.965], [2.287, 2.981, 20.454], [3.855, 8.228, 23.074], [2.372, 9.999, 20.459], [2.483, 8.228, 24.544], [7.466, 9.939, 20.457], [7.47, 6.471, 20.448], [-0.079, 8.297, 17.347], [6.435, 2.975, 24.176], [6.391, 9.802, 18.639], [7.418, 2.982, 20.484], [-0.363, 4.694, 19.334], [0.04, 1.227, 24.604], [6.301, 8.212, 20.643], [2.483, 4.725, 24.542], [9.102, 1.226, 23.076], [9.052, 8.812, 14.354], [5.292, 8.23, 24.604], [4.965, 2.975, 22.786], [3.673, 6.49, 18.947], [8.824, 1.235, 20.953], [1.112, 4.734, 20.707], [4.945, 1.322, 19.038], [2.441, 6.478, 22.588], [0.972, 10.168, 18.878], [4.967, 6.478, 22.789], [3.85, 1.225, 23.076], [0.042, 4.729, 24.602], [4.479, 6.391, 15.088], [7.69, 9.976, 22.593], [6.438, 9.976, 24.176], [9.101, 4.726, 23.077], [7.733, 8.226, 24.55], [4.921, 4.69, 19.149], [0.042, 8.223, 24.602], [2.289, 6.465, 20.42], [-0.352, 8.241, 19.354], [0.886, 6.41, 18.793], [8.909, 6.52, 18.984], [0.849, 2.918, 18.917], [5.0, 4.66, 17.037], [7.689, 6.476, 22.594], [-0.283, 6.476, 22.782], [5.29, 4.726, 24.601], [6.167, 3.022, 18.904], [8.824, 4.757, 20.923], [3.854, 4.726, 23.072], [5.289, 1.226, 24.602], [2.436, 2.972, 22.589], [2.481, 1.228, 24.552], [3.612, 4.714, 20.866], [7.687, 2.98, 22.592], [1.012, 1.238, 20.753], [4.969, 9.977, 22.783], [9.277, 6.879, 15.483], [5.498, 9.594, 14.617], [0.882, 10.204, 16.75], [0.586, 2.834, 16.472], [10.04, 4.736, 17.228], [3.07, 8.284, 14.927], [3.84, 9.99, 19.076], [3.567, 4.781, 15.748], [6.679, 6.318, 16.224], [3.906, 3.689, 14.48], [0.339, 9.401, 15.094], [8.926, 2.914, 19.141], [9.038, 10.036, 19.181], [1.152, 8.242, 20.645], [0.152, 6.472, 16.684], [10.069, 1.235, 17.399], [1.74, 6.373, 15.748], [-0.186, 3.222, 14.996], [5.378, 1.028, 17.006], [6.149, 9.912, 16.571], [7.12, 7.68, 14.056], [-0.384, 1.272, 19.411], [7.878, 9.527, 16.057], [2.495, 9.408, 16.862], [6.22, 6.442, 18.748], [2.102, 3.952, 16.68]]}, "run_times": ["melt and quench of 2 cells with the learned potential PET-MAD, 64 runs (170 atoms): 3,037 to 6,193 s each on 4 vCPUs (AMD EPYC, Intel Xeon).", "r²SCAN relaxation, 128 runs (170 atoms): 350 to 2,711 s each on 16 vCPUs (AMD EPYC, Intel Xeon).", "HSE06 single point, 4 runs (170 atoms): 1,071 to 3,193 s each on 16 vCPUs (AMD EPYC, Intel Xeon)."]}